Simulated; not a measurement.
{"formula": "HfTiO4", "space_group": "P2_12_12", "property": "dielectric response", "method": {"name": "r²SCAN perturbation theory, at 0 K", "program": "dft", "known_error": "In our tests against measurements, in r²SCAN, electronic permittivities over 5, in transition metals' compounds, were typically 16% too high (12 crystals), and static ones over 40 were from 6 to 130% too high, the largest worst (8, mostly measured at room temperature)."}, "notes": ["The indices and the reflectance, at normal incidence, hold well below the gap and above the vibrations, and the polarisability is by Clausius and Mossotti's relation. A single permittivity is a mean over directions, and the single index and the reflectance follow from the mean electronic permittivity. The principal indices are listed lowest first, and the birefringence is their spread.", "Tensors have x along a and y in the plane of a and b, and a Born tensor is that of the atom at its site's listed position, with a row for each direction of the field. An element's sites are numbered in the structure's order.", "The listed frequencies are harmonic, at Γ and transverse, with each degenerate set given once. Stability away from Γ wasn't calculated.", "The static permittivity is for a cell that keeps its shape, so it leaves out any part from a piezoelectric strain.", "The values leave out spin–orbit coupling.", "The remaining notes are on the crystal's structure and ground state.", "In a wide-gap oxide of Ti, V, Nb, Ta, Mo or W, the gap in r²SCAN is typically 0 to 15% below the measured edge of absorption, by our tests."], "caution": "Some of these results are doubtful; see the notes after them.", "values": {"static_permittivity": 62.4, "electronic_permittivity": 5.52, "ionic_permittivity": 56.8, "refractive_index": 2.35, "principal_refractive_indices": [2.269, 2.384, 2.394], "birefringence": 0.125, "reflectance_below_the_gap": 0.162, "electronic_polarisability_Å3_per_formula_unit": 9.67, "static_permittivity_tensor": [[81.1, 0, 0], [0, 80.5, 0], [0, 0, 25.5]], "electronic_permittivity_tensor": [[5.73, 0, 0], [0, 5.68, 0], [0, 0, 5.15]], "born_charges_e": [{"site": "Hf", "mean": 5.6, "tensor": [[5.48, -0.67, 0], [0.16, 5.63, 0], [0, 0, 5.68]]}, {"site": "Ti", "mean": 6.03, "tensor": [[6.5, -0.14, 0], [-0.48, 6.51, 0], [0, 0, 5.09]]}, {"site": "O1", "mean": -2.85, "tensor": [[-2.76, -0.88, 1.2], [-0.77, -2.92, -0.33], [1.18, -0.09, -2.86]]}, {"site": "O2", "mean": -2.97, "tensor": [[-3.23, -1.38, -1.32], [-1.35, -3.15, -0.18], [-1.15, -0.17, -2.52]]}], "infrared_active_frequencies_cm-1": [102, 139, 165, 166, 183, 191, 220, 245, 266, 324, 326, 340, 374, 410, 420, 427, 444, 454, 480, 498, 513, 604, 630, 693, 800], "permittivity_that_each_adds": [11.8, 7.45, 12.2, 0.6, 1.69, 8.81, 1.08, 3.51, 3.0, 0.05, 1.03, 1.84, 0.05, 0.0, 0.03, 1.38, 1.37, 0.05, 0.35, 0.01, 0.4, 0.08, 0.01, 0.05, 0.0], "other_optical_frequencies_cm-1": [112, 272, 303, 358, 409, 493, 589, 656], "highest_polar_longitudinal_frequency_cm-1": 800}, "measured": ["Measured on HfTiO4 (orthorhombic, Pbcn): refractive index 2.2 (film, at 550 nm, annealed, XPS Hf:Ti 0.38:0.62).", "Measured on HfTiO4 (orthorhombic, Pbcn): refractive index 2.08 (film, at 550 nm, as deposited, XPS Hf:Ti 0.48:0.52).", "Measured on HfTiO4 (phase not stated): static permittivity 34.6 (ceramic, furnace-cooled (low) form)."], "structure": {"cell": {"a": 4.707, "b": 5.083, "c": 5.635}, "sites": [["Hf", "2a", 0, 0, 0.0805], ["Ti", "2b", 0, 0.5, 0.4276], ["O", "4c", 0.2192, 0.3393, 0.147], ["O", "4c", 0.2358, 0.8246, 0.3748]], "relaxed_in": "r²SCAN", "starting_structure": "a calculated one from the Materials Project"}, "ground_state": {"method": "r²SCAN", "program": "dft", "energy_above_hull_meV_per_atom": 44, "magnetic_order": "none"}, "notes_on_the_results": {"notes": ["The k-mesh may be coarse for the vibrations. It wasn't refined further, since a small error in their forces would change the static permittivity by under 4%.", "Of the 56.8 that the ions add to the mean permittivity, 12.2 comes from the vibration at 165 cm⁻¹ (kinetic energy 41% Hf, 32% Ti and 27% O), 11.8 from that at 102 cm⁻¹ (75% Ti and 23% Hf) and 8.81 from that at 191 cm⁻¹ (72% O, 18% Hf and 11% Ti). The polar vibrations' mean frequency, weighted by what each adds and taken over inverse squares, is 152 cm⁻¹.", "The lowest optical vibration's kinetic energy is 75% Ti and 23% Hf, and the highest one's 98% O.", "The remaining notes are on the crystal's structure and ground state.", "Another structure of this formula, one from the Materials Project in space group P1, lies 15 meV per atom below the crystal."]}, "run_times": {"this_property": ["r²SCAN DFPT Γ-point phonons, permittivity and Born charges with their ground state (12 atoms, 72 k-points, further k-points of its own for the field's response): 53 s on 4 vCPUs (AMD EPYC 9R45)."]}}